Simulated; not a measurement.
{"formula": "Bi4Co6O19", "space_group": "R3", "property": "magnetic moments under pressure", "method": {"name": "r²SCAN+U (U = 2.3 eV on Co), from cells of slightly less and more volume with the shape and atoms relaxed, at 0 K", "program": "dft", "known_error": "In our tests of r²SCAN on three strongly magnetic metals, the net moment's fall with pressure was within 12% of the measured one in two of them, but three times too small in YFe₂, and in 29 crystals whose d ln m/d ln V was 1 or more, another meta-GGA found no magnetic order in half, and typically differed by a factor of two in the rest."}, "notes": ["The values leave out spin–orbit coupling.", "The remaining notes are on the crystal's structure and ground state.", "r²SCAN+U can choose the wrong magnetic order, or give one to a crystal that really has none.", "With a U, an order of the d orbitals can distort a crystal far more than it really does."], "caution": "Some of these results are doubtful; see the notes after them.", "structure": {"cell": {"a": 12.048, "c": 7.47}, "sites": [["Bi", "3a", 0, 0, 0], ["Bi", "9b", 0.1082, 0.5555, 0.2384], ["Co", "9b", 0.0532, 0.604, 0.796], ["Co", "9b", 0.113, 0.3833, 0.9151], ["O", "3a", 0, 0, 0.6834], ["O", "9b", 0.0295, 0.355, 0.4009], ["O", "9b", 0.043, 0.7019, 0.3501], ["O", "9b", 0.0702, 0.186, 0.2564], ["O", "9b", 0.0984, 0.5473, 0.5883], ["O", "9b", 0.1984, 0.7582, 0.7445], ["O", "9b", 0.213, 0.7825, 0.119]], "relaxed_in": "r²SCAN+U (U = 2.3 eV on Co)", "starting_structure": "a calculated one from the Alexandria database"}, "values": {"log_moment_slope_with_log_volume": 0.21, "hydrostatic_bulk_modulus_GPa": 141}, "ground_state": {"method": "r²SCAN+U", "program": "dft", "energy_above_hull_meV_per_atom": 135, "magnetic_order": "ferromagnetic", "kind_of_order_is_decided_in_this_method": false}, "notes_on_the_results": {"notes": ["With 2% less and more volume (steps of 0.02 in ln V), and the shape and atoms relaxed, in the same magnetic order, the pressure changes by +2.98 and −2.65 GPa, which is a bulk modulus of 141 GPa. Each 1% of volume changes a by 0.32% and c by 0.37%.", "The integral of the spin density's size, which is 0.29 μB per atom, changes by −0.44% when squeezed and by +0.42% when stretched, so d ln m/d ln V is 0.21. The net moment changes by −0.002 and 0.000 μB per formula unit.", "Its elastic constants didn't settle whether the structure is mechanically stable, and these results are for it with its symmetry kept.", "The remaining notes are on the crystal's structure and ground state.", "The crystal's relaxation began in space group I23 with 29 atoms in the primitive cell, and didn't keep that symmetry.", "The magnetic order is undecided, since the lowest states are too close to rank with confidence.", "The ground state's Fermi level lies about 0.3 eV below a gap of about 0.7 eV, with 2 holes between them for every 29 atoms.", "The crystal comes out as a metal with its U, which suits insulators: a U favours moments, and an order of charges or orbitals that would open a gap can be missed."]}, "run_times": {"this_property": ["r²SCAN+U relaxation in a fixed cell, 5 runs (29 atoms, 256 k-points, spin-polarised): from 3.0 min (7 steps) to 6.7 min (9 steps) on 16 vCPUs, summing to 23 min."]}}